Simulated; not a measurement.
{"series": "On amorphous SiO₂ with 1.4 free OH per nm², one Si atom takes 3 of an anionic ligand", "what_changes": "the ligand", "about": "These values are gathered from the members' own records, and the series may have further members that aren't given here. A pair of members is compared in the methods that have both. The methods disagree on it if two put it in opposite orders, each by more than any stated margin, and it's otherwise too close to tell if one is within that margin. Signs are counted likewise. A percentage is null where the mean size is within the margin. Agreement between methods doesn't show that they're right.", "quantities": [{"quantity": "the energy to take up the last ligand from its acid, in eV", "methods_and_checks": ["A model of a step in thermal atomic layer etching. Materials and reagents are varied systematically, so this pair needn't be a known or workable etch. Each value is the energy of its equation's right side less the left, so a large positive one is a very unfavourable step. What isn't in square brackets is a gas. Each gas is the one written molecule, though some would condense or form dimers, as those of Al and Ga do strongly. Plane-wave PAW DFT, with no zero-point terms. Learned potentials proposed the structures, r²SCAN+rVV10 converged them, and any other method is a single point on those. RPBE has no dispersion term, so can put a state that dispersion binds, as it does a large adsorbed molecule, far too high. This sort missed our check against whether acetylacetone etches oxide powders continuously, a little or not at all, which tests only an order. Over 9 cases, the energy of an atom's whole removal from one flat face in r²SCAN+rVV10 put 7 of 20 like pairs (35%) in the measured order, where the mark was 75% and chance gives 50%. So these energies alone don't tell which oxides an acid etches. No other acid was tested. Split afterwards, 4 of 6 pairs of one valence were right, but only 3 of the other 14. The likely reason is that these energies lack the entropy of the gas that is used up, and so favour a metal that takes more ligands. With two or more ligands on the atom, one search alone can miss a far lower form. "], "members": [{"member": "CF₃COO", "note": "[Si with 2 CF₃COO, 2 H] + CF₃COOH → [Si with 3 CF₃COO, 3 H]. With 2 CF₃COO, 1 of the surface's own O has changed site. That state's energy includes this, on which the methods can differ much. With 3 CF₃COO, 1 of the surface's own O has changed site. That state's energy includes this, on which the methods can differ much. With 3 CF₃COO, the Si atom has moved 2.3 Å from its site, and is already partly removed. By a learned potential, the surface with 2 CF₃COO on its Si atom and 2 H on its O atoms is metastable by about 0.8 eV. The reacting Si is in a strained three-membered ring, so it's probably more reactive than most of a silica surface. The whole face can rebuild to a lower form. Its own record lists a doubt.", "r²SCAN+rVV10": -0.34, "HSE06-D3(BJ)": -0.37, "rev-vdW-DF2": -0.33, "RPBE": -0.23, "ωB97M-V": -0.35}, {"member": "CH₃COO", "note": "[Si with 2 CH₃COO, 2 H] + CH₃COOH → [Si with 3 CH₃COO, 3 H]. With 2 CH₃COO, 1 of the surface's own O has changed site. That state's energy includes this, on which the methods can differ much. With 3 CH₃COO, 1 of the surface's own O has changed site. That state's energy includes this, on which the methods can differ much. With 3 CH₃COO, the Si atom has moved 2.7 Å from its site, and is already partly removed. By a learned potential, the surface with 3 CH₃COO on its Si atom and 3 H on its O atoms is metastable by about 1.1 eV. The reacting Si is in a strained three-membered ring, so it's probably more reactive than most of a silica surface. The whole face can rebuild to a lower form. Its own record lists a doubt.", "r²SCAN+rVV10": -0.56, "HSE06-D3(BJ)": -0.56, "rev-vdW-DF2": -0.54, "RPBE": -0.6, "ωB97M-V": -0.57}, {"member": "HCOO", "note": "[Si with 2 HCOO, 2 H] + HCOOH → [Si with 3 HCOO, 3 H]. With 2 HCOO, 2 of the surface's own O have changed site. That state's energy includes this, on which the methods can differ much. With 3 HCOO, 1 of the surface's own O has changed site. That state's energy includes this, on which the methods can differ much. With 3 HCOO, the Si atom has moved 2.3 Å from its site, and is already partly removed. By a learned potential, the surface with 3 HCOO on its Si atom and 3 H on its O atoms is metastable by about 1.3 eV. The reacting Si is in a strained three-membered ring, so it's probably more reactive than most of a silica surface. The whole face can rebuild to a lower form. Its own record lists a doubt.", "r²SCAN+rVV10": -0.56, "HSE06-D3(BJ)": -0.55, "rev-vdW-DF2": -0.52, "RPBE": -0.29, "ωB97M-V": -0.56}, {"member": "Me₂amd", "note": "[Si with 2 Me₂amd, 2 H] + H(Me₂amd) → [Si with 3 Me₂amd, 3 H]. With 2 Me₂amd, 1 of the surface's own O has changed site. That state's energy includes this, on which the methods can differ much. With 2 Me₂amd, the Si atom has moved 2.8 Å from its site, and is already partly removed. On the surface SiC₁₂H₂₇N₆ is held as a cation, with a Bader charge of +0.9. With 3 Me₂amd, 1 proton lies under the surface, and no way there was calculated. So that state's energy isn't that of binding on top. With 3 Me₂amd, 1 of the surface's own O has changed site. That state's energy includes this, on which the methods can differ much. With 3 Me₂amd, the Si atom has moved 5.0 Å from its site, and is already partly removed. Me₂amd is N,N'-dimethylacetamidinate. By a learned potential, the surface with 2 Me₂amd on its Si atom and 2 H on its O atoms is metastable by about 0.2 eV. The reacting Si is in a strained three-membered ring, so it's probably more reactive than most of a silica surface. The whole face can rebuild to a lower form. Its own record lists a doubt.", "r²SCAN+rVV10": -0.66, "HSE06-D3(BJ)": -0.82, "rev-vdW-DF2": -0.71, "RPBE": 0.21, "ωB97M-V": -0.7}, {"member": "OCH₃", "note": "[Si with 2 OCH₃, 2 H] + CH₃OH → [Si with 3 OCH₃, 3 H]. With 2 OCH₃, 1 of the surface's own O has changed site. That state's energy includes this, on which the methods can differ much. With 3 OCH₃, 1 proton lies under the surface, and no way there was calculated. So that state's energy isn't that of binding on top. With 3 OCH₃, 1 of the surface's own O has changed site. That state's energy includes this, on which the methods can differ much. With 3 OCH₃, the Si atom has moved 2.7 Å from its site, and is already partly removed. By a learned potential, the surface with 2 OCH₃ on its Si atom and 2 H on its O atoms is metastable by about 1.4 eV. The reacting Si is in a strained three-membered ring, so it's probably more reactive than most of a silica surface. The whole face can rebuild to a lower form. Its own record lists a doubt.", "r²SCAN+rVV10": -0.96, "HSE06-D3(BJ)": -0.88, "rev-vdW-DF2": -0.93, "RPBE": -0.61, "ωB97M-V": -0.93}, {"member": "OiPr", "note": "[Si with 2 OiPr, 2 H] + iPrOH → [Si with 3 OiPr, 3 H]. With 2 OiPr, 1 of the surface's own O has changed site. That state's energy includes this, on which the methods can differ much. With 3 OiPr, 1 proton lies under the surface, and no way there was calculated. So that state's energy isn't that of binding on top. With 3 OiPr, 1 of the surface's own O has changed site. That state's energy includes this, on which the methods can differ much. With 3 OiPr, the Si atom has moved 2.2 Å from its site, and is already partly removed. OiPr is isopropoxide. The reacting Si is in a strained three-membered ring, so it's probably more reactive than most of a silica surface. The whole face can rebuild to a lower form. Its own record lists a doubt.", "r²SCAN+rVV10": -0.97, "HSE06-D3(BJ)": -0.93, "rev-vdW-DF2": -0.92, "RPBE": -0.32, "ωB97M-V": -0.98}, {"member": "SCH₃", "note": "[Si with 2 SCH₃, 2 H] + CH₃SH → [Si with 3 SCH₃, 3 H]. With 2 SCH₃, 1 of the surface's own O has changed site. That state's energy includes this, on which the methods can differ much. With 3 SCH₃, 1 of the surface's own O has changed site. That state's energy includes this, on which the methods can differ much. With 3 SCH₃, the Si atom has moved 3.0 Å from its site, and is already partly removed. By a learned potential, the surface with 3 SCH₃ on its Si atom and 3 H on its O atoms is metastable by about 1.1 eV. The reacting Si is in a strained three-membered ring, so it's probably more reactive than most of a silica surface. The whole face can rebuild to a lower form. Its own record lists a doubt.", "r²SCAN+rVV10": -0.68, "HSE06-D3(BJ)": -0.74, "rev-vdW-DF2": -0.7, "RPBE": -0.68, "ωB97M-V": -0.57}, {"member": "acac", "note": "[Si with 2 acac, 2 H] + Hacac → [Si with 3 acac, 3 H]. With 2 acac, 1 of the surface's own O has changed site. That state's energy includes this, on which the methods can differ much. With 2 acac, the Si atom has moved 2.9 Å from its site, and is already partly removed. On the surface SiC₁₅H₂₁O₆ is held as a cation, with a Bader charge of +0.9. With 3 acac, 1 proton lies under the surface, and no way there was calculated. So that state's energy isn't that of binding on top. With 3 acac, 1 of the surface's own O has changed site. That state's energy includes this, on which the methods can differ much. With 3 acac, the Si atom has moved 5.7 Å from its site, and is already partly removed. acac is acetylacetonate. The reacting Si is in a strained three-membered ring, so it's probably more reactive than most of a silica surface. The whole face can rebuild to a lower form. Its own record lists a doubt.", "r²SCAN+rVV10": -1.16, "HSE06-D3(BJ)": -1.23, "rev-vdW-DF2": -1.07, "RPBE": 0.14, "ωB97M-V": -1.28}, {"member": "acnac", "note": "[Si with 2 acnac, 2 H] + Hacnac → [Si with 3 acnac, 3 H]. With 2 acnac, 1 of the surface's own O has changed site. That state's energy includes this, on which the methods can differ much. With 2 acnac, the Si atom has moved 2.9 Å from its site, and is already partly removed. On the surface SiC₁₅H₂₄N₃O₃ is held as a cation, with a Bader charge of +0.9. With 3 acnac, 1 proton lies under the surface, and no way there was calculated. So that state's energy isn't that of binding on top. With 3 acnac, 1 of the surface's own O has changed site. That state's energy includes this, on which the methods can differ much. With 3 acnac, the Si atom has moved 6.1 Å from its site, and is already partly removed. acnac is 4-iminopent-2-en-2-olate. The reacting Si is in a strained three-membered ring, so it's probably more reactive than most of a silica surface. The whole face can rebuild to a lower form. Its own record lists a doubt.", "r²SCAN+rVV10": -0.97, "HSE06-D3(BJ)": -1.04, "rev-vdW-DF2": -0.9, "RPBE": 0.2, "ωB97M-V": -1.04}, {"member": "dmae", "note": "No reliable value was found."}, {"member": "hfac", "note": "[Si with 2 hfac, 2 H] + Hhfac → [Si with 3 hfac, 3 H]. With 2 hfac, 1 proton lies under the surface, and no way there was calculated. So that state's energy isn't that of binding on top. With 2 hfac, the Si atom has moved 2.5 Å from its site, and is already partly removed. On the surface SiC₁₅H₃O₇F₁₈ is held as an anion, with a Bader charge of -0.7. With 3 hfac, 1 proton lies under the surface, and no way there was calculated. So that state's energy isn't that of binding on top. With 3 hfac, the Si atom has moved 3.6 Å from its site, and is already partly removed. hfac is hexafluoroacetylacetonate. By a learned potential, the surface with 2 hfac on its Si atom and 2 H on its O atoms is metastable by about 1.0 eV. The reacting Si is in a strained three-membered ring, so it's probably more reactive than most of a silica surface. The whole face can rebuild to a lower form. Its own record lists a doubt.", "r²SCAN+rVV10": -0.81, "HSE06-D3(BJ)": -0.56, "rev-vdW-DF2": -0.57, "RPBE": 0.74, "ωB97M-V": -0.8}, {"member": "tfac", "note": "[Si with 2 tfac, 2 H] + Htfac → [Si with 3 tfac, 3 H]. With 2 tfac, the Si atom has moved 2.5 Å from its site, and is already partly removed. On the surface SiC₁₅H₁₂O₆F₉ is held as a cation, with a Bader charge of +0.9. With 3 tfac, 1 of the surface's own O has changed site. That state's energy includes this, on which the methods can differ much. With 3 tfac, the Si atom has moved 5.0 Å from its site, and is already partly removed. tfac is trifluoroacetylacetonate. By a learned potential, the surface with 3 tfac on its Si atom and 3 H on its O atoms is metastable by about 0.6 eV. The reacting Si is in a strained three-membered ring, so it's probably more reactive than most of a silica surface. The whole face can rebuild to a lower form. Its own record lists a doubt.", "r²SCAN+rVV10": -0.98, "HSE06-D3(BJ)": -0.9, "rev-vdW-DF2": -0.88, "RPBE": 0.08, "ωB97M-V": -1.04}], "agreement": {"margin": 0.03, "all methods but RPBE": {"on_each_member's_sign": {"agree": 11, "disagree": 0}, "on_each_pair's_order": {"agree": 41, "disagree": 4, "too_close_to_tell": 10}}, "all methods": {"on_each_member's_sign": {"agree": 6, "disagree": 5}, "on_each_pair's_order": {"agree": 16, "disagree": 33, "too_close_to_tell": 6}}, "HSE06-D3(BJ) against r²SCAN+rVV10": {"on_each_member's_sign": {"agree": 11, "disagree": 0}, "on_each_pair's_order": {"agree": 43, "disagree": 2, "too_close_to_tell": 10}, "mean_difference": 0.00636, "mean_absolute_difference_as_percent_of_the_mean_size": 9.8, "mean_absolute_difference_in_changes_between_members_as_percent_of_their_mean_size": 42.2}, "rev-vdW-DF2 against r²SCAN+rVV10": {"on_each_member's_sign": {"agree": 11, "disagree": 0}, "on_each_pair's_order": {"agree": 44, "disagree": 2, "too_close_to_tell": 9}, "mean_difference": 0.0527, "mean_absolute_difference_as_percent_of_the_mean_size": 8.3, "mean_absolute_difference_in_changes_between_members_as_percent_of_their_mean_size": 29.0}, "ωB97M-V against r²SCAN+rVV10": {"on_each_member's_sign": {"agree": 11, "disagree": 0}, "on_each_pair's_order": {"agree": 45, "disagree": 0, "too_close_to_tell": 10}, "mean_difference": -0.0155, "mean_absolute_difference_as_percent_of_the_mean_size": 5.4, "mean_absolute_difference_in_changes_between_members_as_percent_of_their_mean_size": 23.3}, "RPBE against r²SCAN+rVV10": {"on_each_member's_sign": {"agree": 6, "disagree": 5}, "on_each_pair's_order": {"agree": 18, "disagree": 26, "too_close_to_tell": 11}, "mean_difference": 0.663, "mean_absolute_difference_as_percent_of_the_mean_size": 85.2, "mean_absolute_difference_in_changes_between_members_as_percent_of_their_mean_size": 233.0}}}]}